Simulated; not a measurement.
{"formula": "Ba2SiO4", "space_group": "Pnma", "property": "vacancy", "of": {"defect": "O vacancy", "site": ["O", "4c", 0.4885, 0.25, 0.584], "charge": 0}, "method": {"name": "r²SCAN supercell, relaxed in a fixed cell", "program": "dft", "known_error": "In 25 pure metals the vacancy's energy was 0.3 eV from the measured one on average and up to 1.1 eV off, and O's in twelve oxides 0.8 eV and up to 1.9; no alloy or metallic compound was checked, and of magnetic compounds only two oxides, whose O vacancies were 0.3 and 0.9 eV too high."}, "notes": ["It is in a supercell of 112 atoms that repeats every 12.7 Å.", "In the compound the chemical potential of O is at most its element's, and wherever it is lower, the vacancy costs less by as much.", "Only the neutral defect was calculated, though in a crystal with a gap a charged one may cost less.", "An element's sites are numbered in the order in which the structure lists them.", "The remaining notes are on the crystal's structure and ground state.", "The gap in r²SCAN is typically 20 to 30% too narrow, by our tests."], "values": {"formation_energy_with_its_atom_put_in_its_element_eV": 6.07, "the_same_with_no_atom_moved_eV": 6.23, "element_as": "O₂ molecules", "change_of_net_moment_muB": 0.0}, "structure": {"cell": {"a": 7.521, "b": 5.802, "c": 10.257}, "sites": [["Ba", "4c", 0.0086, 0.25, 0.1943], ["Ba", "4c", 0.339, 0.25, 0.9155], ["Si", "4c", 0.272, 0.25, 0.5794], ["O", "4c", 0.1941, 0.25, 0.4291], ["O", "4c", 0.4885, 0.25, 0.584], ["O", "8d", 0.1928, 0.0189, 0.6498]], "relaxed_in": "r²SCAN", "starting_structure": "a guess, made by putting other elements into another crystal's structure, and relaxing or resizing it with learned potentials"}, "ground_state": {"method": "r²SCAN", "program": "dft", "energy_above_hull_meV_per_atom": 0, "magnetic_order": "none"}, "notes_on_the_results": {"notes": ["Of the sites that DFT relaxed, the cheapest is O2.", "Relaxing moves the nearest atom, Si, by 0.11 Å inwards.", "The crystal's gap in r²SCAN is 5.40 eV, and the vacancy leaves 2.0 electrons in it, about 2.2 eV above the valence band.", "A learned potential (PET-OMat) gave DFT its first guesses, and found no other low minimum by pushing the atoms around this vacancy. Also relaxed: O3, 0.09 eV higher (its largest move is Si's 0.17 Å and its highest filled level lies about 2.2 eV above the valence band); another O3, 0.09 eV higher (its largest move is Si's 0.17 Å and its highest filled level lies about 2.2 eV above the valence band); O1, 0.19 eV higher (its largest move is Si's 0.14 Å and its highest filled level lies about 2.2 eV above the valence band).", "The remaining notes are on the crystal's structure and ground state.", "The crystal's relaxation began in space group P2_1/c with 28 atoms in the primitive cell, and ended within 0.03 Å of the higher symmetry of space group Pnma."]}, "run_times": {"this_property": ["The learned potential PET-OMat, relaxations of a supercell with a vacancy (111 atoms, 4 defect positions): 2.5 min on 16 vCPUs (AMD EPYC).", "r²SCAN relaxation in a fixed cell, 5 runs (4 k-points): from 33 s (112 atoms, 6 steps) to 64 s (111 atoms, 7 steps) on 16 vCPUs (AMD EPYC), summing to 4.1 min.", "r²SCAN single point, 16 runs: from 9 s (28 atoms, 48 k-points) to 77 s (111 atoms, 12 k-points) on 16 vCPUs (AMD EPYC), summing to 11 min.", "r²SCAN single point (28 atoms, 16 k-points): 16 s on 4 vCPUs (AMD EPYC).", "Together these used 4.8 vCPU-hours.", "Its runs, timed or not, include those on the perfect crystal, but not any shared ones behind its element's energy."]}}